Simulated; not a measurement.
{"material": "AlN with Mg on 8.33% of the cation sites and Si on 8.33% of the cation sites, as a (0001) film at -2% biaxial strain", "series": ["AlN with 4 Mg on cation sites and 4 X on cation sites, in a cell of 48 formula units, as a film at -2% strain: the element X changes", "AlN with 4 Mg on cation sites and 4 Si on cation sites, in a cell of 48 formula units, as a film: the strain changes", "AlN with 4 X on cation sites and 4 Si on cation sites, in a cell of 48 formula units, as a film at -2% strain: the element X changes", "AlN with n Mg on cation sites and n Si on cation sites, in a cell of 48 formula units, as a film at -2% strain: the number n changes"], "method": "Plane-wave PAW DFT in our DFT code, with static nuclei, in a neutral periodic cell of 48 formula units, Al40Mg4Si4N48. Structures were searched with the learned potential PET-MAD, which also proposed the steps, and relaxed on r²SCAN+rVV10's forces at the k-point (¼, ¼, ¼). Values in r²SCAN, PBEsol and LDA are each relaxed again in that functional, on its own lattice, and HSE06's are single points on the r²SCAN+rVV10 structures. Energies, gaps and charges are taken on four k-points that include Γ, after a search for lower electronic states, which also tries spin in the main method, and in the others if the gap is narrow. A gap is between the last filled and the first empty level there, a defect's included. The smooth cutoff is centred at 570 eV, or 510 eV in HSE06. The film is a bulk cell with no surfaces, whose plane is held at this strain from the same composition's stress-free wurtzite phase (positive is tensile). Its height is free. The cations are in one fixed quasi-random arrangement. Coordinations are Hoppe's effective ones, with their weighted bond lengths. The dopants' and vacancies' sites aren't searched again in the reversed state, so it can differ in energy. Uniform reversal is a climbing elastic band on which the columns of atoms along c are held in step. The atoms are otherwise free. A barrier is its top over the starting state. That top wasn't tested for a second unstable direction, so a lower way may lie beside it. The polarisation is half the charge that a reversal moves along c, by Berry phases. Those phases, and the images' and the reversed state's energies, are at (¼, ¼, ¼). The steepest slope is the field along c at which the band's own path would run downhill throughout. Nothing is relaxed in a field, so it only estimates the intrinsic coercive field. Real films switch by nuclei and moving walls, at lower fields. The free path holds no atoms, and its barrier depends on the cell's size. It was searched with PET-MAD, on which its way between the saddles rests. The other methods have only the saddle that is highest in the main one.", "known_errors": ["The checks against measurements give mean differences, for r²SCAN+rVV10 unless another method is named. Our marks were set beforehand. A value's is in brackets, and changes between compositions or stresses have to be within 50% of their size, with 80% going the right way.", "The polarisation, against the remanent one of AlScN, AlBN, AlYN, AlGdN, GaScN and ZnMgO films: 7% off on 15 values (mark 10%); the changes are 37% off; 6 of 6 go the right way. This met our marks.", "The steepest slope of a uniform reversal's energy against its polarisation, in stress-free cells, against alloy films' coercive fields: 4.0 times as large on 9 values (mark 50%). This missed our marks. In clamped AlScN it's 6 times. Films switch by nuclei and moving walls.", "That slope's relative changes, against those of coercive fields: the changes are 39% off; 12 of 14 go the right way. This met our marks.", "Barriers have no measured values. Other dopants weren't checked, nor the effects of vacancies.", "VASP's r²SCAN+rVV10 differs by 1% on 6 barriers (of 228 meV per formula unit on average).", "In undoped crystals, on 24 barriers (of 409 meV per formula unit on average), the differences from the RPA are 3% for r²SCAN+rVV10, 4% for r²SCAN, 8% for PBEsol, 4% for LDA and 2% for HSE06.", "The free path is searched twice, the second time harder, and the lower sound one is kept. ", "Our DFT code warns that the Berry phases' mesh is coarse, but 2×2×4 k-points changed 7 polarisations by 0.2% at most.", "Another quasi-random arrangement of the dopants changed 12 uniform barriers by 4% on average, and 19 meV per formula unit at most."], "starting_state": {"r²SCAN+rVV10": {"a_A": 3.047, "c_A": 5.039, "c_over_a": 1.654, "mean_u": 0.3762, "least_and_most_buckling_of_a_column_A": [0.53, 0.7], "volume_per_cation_site_A3": 20.26, "by_element": {"Al": {"coordination": 3.9, "bond_A": 1.867, "bader_charge_e": 2.5}, "Mg": {"coordination": 4.0, "bond_A": 2.0, "bader_charge_e": 1.69}, "Si": {"coordination": 4.0, "bond_A": 1.765, "bader_charge_e": 3.16}, "N": {"coordination": 3.8, "bond_A": 1.862, "bader_charge_e": -2.49}}, "mean_stress_in_the_plane_GPa": -10.1}, "gap_eV": {"r²SCAN+rVV10": 4.41, "HSE06": 5.2}}, "uniform_reversal": {"by the layered hexagonal structure": {"motion": "Each buckled layer flattens, and buckles the other way.", "barrier_meV_per_formula_unit": {"r²SCAN+rVV10": 581.4, "r²SCAN": 583.1, "PBEsol": 541.1, "LDA": 553.8, "HSE06": 577.0}, "polarisation_uC_per_cm2": {"r²SCAN+rVV10": 144.9, "r²SCAN": 144.5, "PBEsol": 144.0, "LDA": 146.5}, "steepest_slope_as_a_field_there_and_back_MV_per_cm": {"r²SCAN+rVV10": [46.2, 46.0], "r²SCAN": [46.3, 45.9], "PBEsol": [43.4, 43.3], "LDA": [45.5, 45.5]}, "reversed_state's_energy_meV_per_formula_unit": {"r²SCAN+rVV10": 2.1, "r²SCAN": 2.1, "PBEsol": 1.9, "LDA": 1.9}, "r²SCAN+rVV10": {"anions'_mean_travel_against_the_cations_A": 1.248, "effective_charge_of_an_anion_over_that_travel_e": -2.94, "images": {"charge_switched_uC_per_cm2": [0.0, 7.3, 20.3, 40.1, 67.3, 102.8, 144.3, 182.0, 219.0, 250.7, 271.6, 283.3, 289.8], "energy_meV_per_formula_unit": [0.0, 26.9, 101.1, 215.5, 366.2, 516.2, 581.6, 528.9, 383.9, 213.0, 92.7, 25.8, 2.1], "largest_force_left_eV_per_A": 0.03}}, "top": {"r²SCAN+rVV10": {"a_A": 3.047, "c_A": 4.559, "c_over_a": 1.496, "mean_u": 0.4998, "least_and_most_buckling_of_a_column_A": [-0.01, 0.01], "volume_per_cation_site_A3": 18.33, "by_element": {"Al": {"coordination": 3.3, "bond_A": 1.779, "bader_charge_e": 2.52}, "Mg": {"coordination": 3.5, "bond_A": 1.893, "bader_charge_e": 1.69}, "Si": {"coordination": 3.2, "bond_A": 1.688, "bader_charge_e": 3.19}, "N": {"coordination": 3.3, "bond_A": 1.777, "bader_charge_e": -2.51}}, "mean_stress_in_the_plane_GPa": -47.3}, "gap_eV": {"r²SCAN+rVV10": 3.96, "HSE06": 4.67}}}}, "lowest_free_path_found": {"search": "PET-MAD relaxed 10 paths, towards 1 reversed state. The one that was kept, by its r²SCAN+rVV10 top, began as the route by the layered hexagonal structure, taken by single columns. It has 22 high summits in PET-MAD, of which r²SCAN+rVV10 refined 1.", "barrier_meV_per_formula_unit": {"r²SCAN+rVV10": 90.0, "r²SCAN": 85.8, "PBEsol": 88.3, "LDA": 92.0, "HSE06": 86.5}, "r²SCAN+rVV10": {"barrier_eV_per_cell": 4.32, "barrier_over_the_lowest_uniform_one": 0.15, "columns_at_the_top": {"under a fifth of the way": 13, "on their way": 1, "over four fifths of the way": 10}}, "top": {"r²SCAN+rVV10": {"a_A": 3.047, "c_A": 5.136, "c_over_a": 1.686, "mean_u": 0.4829, "least_and_most_buckling_of_a_column_A": [-0.72, 0.74], "volume_per_cation_site_A3": 20.65, "by_element": {"Al": {"coordination": 3.9, "bond_A": 1.859, "bader_charge_e": 2.5}, "Mg": {"coordination": 3.9, "bond_A": 1.993, "bader_charge_e": 1.69}, "Si": {"coordination": 4.0, "bond_A": 1.759, "bader_charge_e": 3.17}, "N": {"coordination": 3.8, "bond_A": 1.854, "bader_charge_e": -2.49}}, "mean_stress_in_the_plane_GPa": -11.1}, "gap_eV": {"r²SCAN+rVV10": 3.97, "HSE06": 4.73}}}, "changes": {"from": "AlN with Mg on 8.33% of the cation sites and Si on 8.33% of the cation sites, as a (0001) film at 0% biaxial strain", "the barrier to uniform reversal by the layered hexagonal structure, in meV per formula unit": {"r²SCAN+rVV10": 160.9, "r²SCAN": 156.7, "PBEsol": 158.7, "LDA": 166.2, "HSE06": 159.4, "methods_agree_on_the_sign": "yes"}, "the barrier on the lowest free path found, in meV per formula unit": {"r²SCAN+rVV10": 6.9, "r²SCAN": 6.2, "PBEsol": 7.1, "LDA": 7.6, "HSE06": 6.4, "methods_agree_on_the_sign": "yes"}, "the polarisation that reverses by the layered hexagonal structure, in μC/cm²": {"r²SCAN+rVV10": 9.7, "r²SCAN": 9.5, "PBEsol": 10.0, "LDA": 10.3, "methods_agree_on_the_sign": "yes"}}, "r²SCAN+rVV10_structure_at_the_top_by_the_layered_hexagonal_structure": {"cell_A": [[9.141, 0.0, 0.0], [0.0, 10.555, 0.0], [0.0, 0.0, 9.119]], "fractional_positions": {"Al": "0.0042 0.0003 0.9784; 0.1685 0.2463 0.9807; 0.9973 0.1685 0.2205; 0.1702 0.4209 0.2079; 0.9970 0.0006 0.4603; 0.1656 0.2555 0.4576; 0.9999 0.1655 0.7183; 0.1610 0.4094 0.7308; 0.9999 0.5010 0.9662; 0.1652 0.7546 0.9490; 0.0022 0.6670 0.2238; 0.1694 0.9132 0.2355; 0.0018 0.4992 0.4718; 0.1689 0.7452 0.4884; 0.9983 0.6657 0.7156; 0.1644 0.9218 0.7025; 0.3323 0.9997 0.9775; 0.4948 0.2510 0.9575; 0.3369 0.1673 0.2372; 0.4981 0.4217 0.2100; 0.5012 0.2541 0.4799; 0.3302 0.1628 0.7007; 0.3326 0.4992 0.9339; 0.5034 0.7488 0.9453; 0.5009 0.9113 0.2199; 0.4982 0.7458 0.4920; 0.5017 0.9218 0.7182; 0.8347 0.2534 0.9632; 0.6628 0.1703 0.2027; 0.6671 0.0011 0.4619; 0.8300 0.2477 0.4749; 0.6668 0.1632 0.7348; 0.8367 0.4150 0.7157; 0.6671 0.5011 0.9454; 0.8342 0.7464 0.9665; 0.8309 0.9157 0.2046; 0.6642 0.4981 0.4918; 0.8339 0.7542 0.4727; 0.6730 0.6701 0.7103; 0.8349 0.9188 0.7350", "Mg": "0.3373 0.9981 0.4625; 0.5024 0.4126 0.7275; 0.3322 0.6719 0.7358; 0.6636 0.9995 0.9748", "Si": "0.3354 0.6638 0.2001; 0.3325 0.5011 0.5046; 0.8316 0.4187 0.2229; 0.6657 0.6632 0.2302", "N": "0.0001 0.9990 0.2202; 0.1667 0.2537 0.2213; 0.9992 0.1698 0.4604; 0.1755 0.4248 0.4664; 0.9985 0.0024 0.7182; 0.1643 0.2470 0.7169; 0.9984 0.1682 0.9781; 0.1666 0.4160 0.9698; 0.9924 0.4955 0.2215; 0.1788 0.7424 0.2203; 0.9990 0.6653 0.4615; 0.1581 0.9095 0.4642; 0.0005 0.4995 0.7167; 0.1561 0.7557 0.7175; 0.0030 0.6657 0.9775; 0.1667 0.9167 0.9738; 0.3341 0.9998 0.2186; 0.4993 0.2569 0.2212; 0.3321 0.1763 0.4667; 0.4903 0.4255 0.4666; 0.3325 0.9976 0.7219; 0.4992 0.2394 0.7164; 0.3328 0.1662 0.9712; 0.4995 0.4207 0.9702; 0.3330 0.5093 0.2215; 0.5004 0.7342 0.2204; 0.3342 0.6561 0.4667; 0.5103 0.9058 0.4567; 0.3228 0.4960 0.7161; 0.5108 0.7538 0.7181; 0.3327 0.6653 0.9691; 0.4907 0.9079 0.9809; 0.6668 0.0026 0.2206; 0.8308 0.2616 0.2180; 0.6649 0.1687 0.4657; 0.8327 0.4163 0.4642; 0.6698 0.9993 0.7149; 0.8336 0.2502 0.7203; 0.6665 0.1778 0.9707; 0.8331 0.4204 0.9741; 0.6744 0.5029 0.2228; 0.8241 0.7437 0.2209; 0.6681 0.6638 0.4611; 0.8331 0.9176 0.4653; 0.6767 0.5050 0.7152; 0.8363 0.7516 0.7183; 0.6669 0.6644 0.9791; 0.8425 0.9109 0.9736"}}, "run_times": ["one route's r²SCAN+rVV10 relaxations and elastic bands in our DFT code, with starts and steps from PET-MAD (96 atoms): 591 s on 8 vCPUs (AMD EPYC 9755).", "a search for paths with PET-MAD, and its r²SCAN+rVV10 saddles in our DFT code, 2 runs (96 atoms): 1,839 to 6,843 s each on 16 vCPUs (AMD EPYC 9755, Intel Xeon 6975P-C).", "r²SCAN+rVV10 single points in our DFT code, with a search for lower electronic states and Bader charges (96 atoms): 334 s on 8 vCPUs (AMD EPYC 9755).", "the phases, bands and saddle relaxed again in r²SCAN, in our DFT code, with steps from PET-MAD (96 atoms): 506 s on 8 vCPUs (AMD EPYC 9755).", "r²SCAN single points in our DFT code, with a search for lower electronic states (96 atoms): 78 s on 8 vCPUs (AMD EPYC 9755).", "the phases, bands and saddle relaxed again in PBEsol, in our DFT code, with steps from PET-MAD (96 atoms): 271 s on 8 vCPUs (AMD EPYC 9755).", "PBEsol single points in our DFT code, with a search for lower electronic states (96 atoms): 59 s on 8 vCPUs (AMD EPYC 9755).", "the phases, bands and saddle relaxed again in LDA, in our DFT code, with steps from PET-MAD (96 atoms): 335 s on 8 vCPUs (AMD EPYC 9755).", "LDA single points in our DFT code, with a search for lower electronic states (96 atoms): 36 s on 8 vCPUs (AMD EPYC 9755).", "HSE06 single points in our DFT code, with a search for lower electronic states (96 atoms): 23 s on one H100.", "r²SCAN+rVV10 single points in our DFT code, with a search for lower electronic states and Berry phases (96 atoms): 149 s on 8 vCPUs (AMD EPYC 9755).", "r²SCAN single points in our DFT code, with a search for lower electronic states and Berry phases (96 atoms): 152 s on 8 vCPUs (AMD EPYC 9755).", "PBEsol single points in our DFT code, with a search for lower electronic states and Berry phases (96 atoms): 78 s on 8 vCPUs (AMD EPYC 9755).", "LDA single points in our DFT code, with a search for lower electronic states and Berry phases (96 atoms): 94 s on 8 vCPUs (AMD EPYC 9755)."]}